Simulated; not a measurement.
{"formula": "Ga2TiO5", "space_group": "P2_1", "property": "Seebeck coefficient against doping and temperature", "of": {"carriers": "electrons"}, "method": {"name": "Boltzmann equation at a constant relaxation time, on HSE06's bands with spin–orbit coupling, as our own script fitted them to its levels and r²SCAN's", "program": "The DFT code and BoltzTraP2 26.3.1", "known_error": "In our only tests with gaps over 1 eV in r²SCAN, on three oxides and TiCoSb, whose gaps reach 2.2 eV, it fell short of all 14 measured coefficients, typically by a third. Our checks add no k-points between the lines that a note describes, so a value can occasionally be off by several times what they show, above all where many bands cross near an edge, as in a supercell."}, "notes": ["Each mass is that of one parabolic band with as many electrons and the same conductivity or Seebeck coefficient.", "The values without an axis are for grains of all orientations side by side. In so low a symmetry the axes are the conductivity's principal ones, which are found anew at each doping and temperature.", "While one sign of carrier conducts, the coefficient depends on how the relaxation time changes with energy, and not on its length. The second set of values has scattering in proportion to the density of states, which in doped crystals missed measurements by more, nearly always falling short, and sometimes had the wrong sign.", "The highest power factor is sought among the dopings of 10¹⁷ to 10²¹ per cm³ that give the coefficient the carriers' own sign, and leave the Fermi level within 0.5 eV of the gap.", "Doping only moves the Fermi level in the static crystal's bands, which is crude at 10²¹ per cm³. Phonon drag and polarons are left out, and whether the crystal can be so doped or so heated isn't calculated.", "The remaining notes are on the crystal's structure and ground state.", "In a wide-gap oxide of Ti, V, Nb, Ta, Mo or W, the gap in r²SCAN is typically 0 to 15% below the measured edge of absorption, by our tests."], "values": {"net_doping_per_cm3": [1e+18, 1e+19, 1e+20, 1e+21], "seebeck_coefficient_microvolt_per_K": {"300 K": [-600, -403, -212, -67], "600 K": [-691, -492, -297, -118], "900 K": [-743, -544, -347, -158]}, "seebeck_coefficient_with_scattering_by_density_of_states_microvolt_per_K": {"300 K": [-547, -350, -161, -8], "600 K": [-630, -432, -235, -52], "900 K": [-683, -484, -287, -95]}, "seebeck_coefficient_by_axis_microvolt_per_K": {"best conducting": {"300 K": [-604, -407, -218, -86], "600 K": [-706, -508, -312, -135], "900 K": [-754, -555, -358, -166]}, "second": {"300 K": [-594, -396, -205, -49], "600 K": [-674, -476, -279, -94], "900 K": [-728, -530, -333, -147]}, "third": {"300 K": [-600, -402, -210, -42], "600 K": [-677, -479, -282, -99], "900 K": [-734, -535, -338, -150]}}, "conductivity_over_relaxation_time_1e18_per_ohm_m_s": {"300 K": [0.012, 0.12, 1.1, 8.4], "600 K": [0.0085, 0.084, 0.82, 6.2], "900 K": [0.0057, 0.057, 0.56, 4.5]}, "conductivity_over_relaxation_time_by_axis_1e18_per_ohm_m_s": {"best conducting": {"300 K": [0.016, 0.16, 1.6, 13], "600 K": [0.013, 0.13, 1.2, 10], "900 K": [0.0092, 0.091, 0.9, 7.7]}, "second": {"300 K": [0.011, 0.11, 1.0, 7.2], "600 K": [0.0073, 0.073, 0.7, 4.8], "900 K": [0.0045, 0.045, 0.44, 3.4]}, "third": {"300 K": [0.0078, 0.078, 0.76, 5.1], "600 K": [0.0054, 0.054, 0.52, 3.6], "900 K": [0.0034, 0.034, 0.33, 2.6]}}, "fermi_level_above_the_conduction_band_bottom_eV": {"300 K": [-0.12, -0.06, 0.01, 0.13], "600 K": [-0.3, -0.18, -0.06, 0.09], "900 K": [-0.51, -0.33, -0.15, 0.04]}, "conductivity_mass_in_electron_masses": {"300 K": [2.4, 2.4, 2.5, 3.3], "600 K": [3.3, 3.3, 3.4, 4.5], "900 K": [4.9, 4.9, 5.1, 6.2]}, "seebeck_mass_in_electron_masses": {"300 K": [2.3, 2.3, 2.3, 2.3], "600 K": [2.3, 2.3, 2.3, 2.2], "900 K": [2.3, 2.3, 2.3, 2.2]}, "highest_power_factor_over_relaxation_time_1e10_W_per_m_K2_s": {"300 K": 5.6, "600 K": 10, "900 K": 12}, "doping_at_that_power_factor_per_cm3": {"300 K": 2e+20, "600 K": 4e+20, "900 K": 7e+20}, "seebeck_coefficient_at_that_power_factor_microvolt_per_K": {"300 K": -147, "600 K": -176, "900 K": -188}, "gap_of_these_bands_eV": 4.84}, "structure": {"cell": {"a": 5.217, "b": 9.892, "c": 7.319, "beta": 110.52}, "sites": [["Ga", "2a", 0.1212, 0, 0.4047], ["Ga", "2a", 0.223, 0.3113, 0.9298], ["Ga", "2a", 0.223, 0.6852, 0.9313], ["Ga", "2a", 0.2285, 0.6831, 0.4321], ["Ti", "2a", 0.1407, 0.9992, 0.9091], ["Ti", "2a", 0.2408, 0.3109, 0.4349], ["O", "2a", 0.0151, 0.4988, 0.3729], ["O", "2a", 0.0124, 0.5014, 0.8841], ["O", "2a", 0.1115, 0.683, 0.1555], ["O", "2a", 0.1316, 0.3336, 0.6558], ["O", "2a", 0.1237, 0.3224, 0.1577], ["O", "2a", 0.1131, 0.6744, 0.6511], ["O", "2a", 0.3988, 0.1346, 0.4788], ["O", "2a", 0.4067, 0.1308, 0.9737], ["O", "2a", 0.4027, 0.8662, 0.972], ["O", "2a", 0.4024, 0.865, 0.4802]], "relaxed_in": "r²SCAN", "starting_structure": "a calculated one from the Materials Project"}, "ground_state": {"method": "r²SCAN", "program": "dft", "energy_above_hull_meV_per_atom": 40, "magnetic_order": "none"}, "notes_on_the_results": {"notes": ["The bands are r²SCAN's, corrected by a fit to HSE06's own levels at 37 k-points. Near the edges the fit misses a point that is left out of it by about 2 meV, on average.", "The bands have a gap of 4.84 eV, against a gap of 3.59 eV in r²SCAN with spin–orbit coupling.", "Within 0.3 eV of their bottom, the conduction bands have minima at Γ (one valley) and at a point near k = (0.11, 0.5, −0.1) (2 valleys, in one spin–orbit branch, 0.22 eV higher). Here k is in the reciprocal axes of the conventional cell. Valleys with a barrier of under 15 meV between them count as one. Where the coupling parts the spins, a valley that is named for a point may lie beside it. Where two bands cross, the interpolation can make the crossing look like a valley.", "The sums count the calculated bands' states within 1.2 eV of the band edges, with BoltzTraP2's limit on the Fermi function's argument (fd._FD_XMAX) set to 60. For the second set, our script finds the mean squared velocity at each energy in bins of 0.005 meV, on up to eight randomly shifted k-meshes.", "BoltzTraP2 interpolated the bands from 280 k-points that symmetry leaves distinct, and misses further points near the edges by about 1 meV. The crystal's lattice planes lie up to 9.9 Å apart, so each k-point near a band edge was put on a line of 12 across the zone, at right angles to those planes. As a check, the sums were repeated with lines of half as many, and with a Fourier series that is smoother from one line to the next, each time with other random shifts. That changes the given tables of Seebeck coefficients and conductivities by 5% or less, with a coefficient's size taken as at least 86 μV/K and at most 500."]}, "run_times": {"this_property": ["r²SCAN+SOC single point with band energies, 5 runs (32 atoms, 36 k-points): from 34 s (bands at 7 k-points) to 2.2 min (bands at 42 k-points) on 16 vCPUs, summing to 7.0 min.", "Gaussian-process model of a hybrid's correction to the bands, 3 runs: 1 to 2 s each on 4 vCPUs (AMD EPYC), summing to 5 s.", "HSE06+SOC single point with band energies, 5 runs (32 atoms, 12 k-points, bands at 6 k-points, light settings): 4.2 to 5.6 min each on 32 vCPUs (Intel Xeon), summing to 25 min.", "r²SCAN+SOC single point with band energies, 4 runs (32 atoms, 36 k-points): from 3.8 min (bands at 47 k-points) to 4.2 min (bands at 48 k-points) on 16 vCPUs (Intel Xeon), summing to 15 min.", "BoltzTraP2, band interpolation and Boltzmann transport, 3 runs (32 atoms, 60 bands): from 59 s (148 irreducible k-points) to 77 s (280 irreducible k-points) on 4 vCPUs (AMD EPYC), summing to 3.4 min.", "BoltzTraP2, band interpolation and search for valleys (32 atoms, 60 bands, 97 irreducible k-points): 3 s on 4 vCPUs (AMD EPYC).", "Together these used 20 vCPU-hours."]}}